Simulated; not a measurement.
{"formula": "OsBr3Cl", "space_group": "Cc", "property": "Mössbauer parameters", "of": {"nucleus": "189Os"}, "method": {"name": "r²SCAN+rVV10", "program": "dft", "known_error": "These runs use the DFT code's usual PAW data, as the ground state did."}, "notes": ["The parameters are for atoms at rest. Velocities are for the γ ray of 36.2 keV. The coupling is eQVzz, for the ground level's tabulated quadrupole moment Q of +860 mb (Stone, IAEA, INDC(NDS)-0833, 2021).", "The hyperfine field rests on the calculated magnetic order, leaves out its orbital and dipolar parts, which can be as large, and isn't given as a value. It has hardly been tested at this nucleus, and may be several times off.", "The isomer shift is against a source of ¹⁸⁹Ir, from the density at the nucleus by a straight line that is fitted to the measured shifts of 5 sites. So few sites, none of them in an alloy, make the known error itself unsure, and three of them are complex ions, which we calculated in salts of our own choice. We haven't compared this nucleus's calculated couplings with measured ones.", "Spin–orbit coupling is left out, which can move the gradients at and beside Os. In our tests it moved some heavy elements' by next to nothing, and Bi's in Bi₂Se₃ by over half.", "The gradients are those of the magnetic state, whose order, uneven filling of the orbitals or slight distortion can give a site a gradient or an asymmetry that the structure's symmetry forbids.", "The gradient at Os depends on how its open d shell is filled, which spin–orbit coupling, left out here, can change. In our tests on four salts of Fe with nearly degenerate d orbitals, the splittings were mostly 1.6 to 3 times too large.", "A range runs over a site's atoms, which the magnetic state makes differ.", "The remaining notes are on the crystal's structure and ground state.", "Without a U, the gap in r²SCAN+rVV10 of a compound with moments on an open d shell can be several times too narrow.", "The magnetic orders were compared without spin–orbit coupling, which is strong on Os, and can change which is lowest.", "r²SCAN+rVV10 can choose the wrong magnetic order, or give one to a crystal that really has none."], "caution": "The crystal's structure or ground state is in some doubt; see the notes after the results.", "values": {"sites": {"Os": {"isomer_shift_mm_per_s": 0.94, "quadrupole_coupling_mm_per_s": {"from": 15.82, "to": 17.04}, "Vzz_1e21_V_per_m2": {"from": 22.2, "to": 23.9}, "asymmetry": {"from": 0.51, "to": 0.55}, "Vzz_axis": "towards a neighbouring Cl", "contact_hyperfine_field_T": null}}}, "structure": {"cell": {"a": 7.191, "b": 14.333, "c": 6.245, "beta": 123.47}, "sites": [["Os", "4a", 0, 0.068, 0], ["Br", "4a", 0.2345, 0.0621, 0.478], ["Br", "4a", 0.2506, 0.1815, 1.0008], ["Br", "4a", 0.2717, 0.4365, 0.0167], ["Cl", "4a", 0.2692, 0.3257, 0.495]], "relaxed_in": "r²SCAN+rVV10", "starting_structure": "a calculated one from the Alexandria database"}, "ground_state": {"method": "r²SCAN+rVV10", "program": "dft", "energy_above_hull_meV_per_atom": 45, "magnetic_order": "antiferromagnetic"}, "notes_on_the_results": {"notes": ["At Os the calculation gives a contact hyperfine field of size 35.1 to 36.7 T.", "By Löwdin's projections in the DFT code, Os's d orbitals hold 6.56 electrons, and dxy + dx²−y² − (dxz + dyz)/2 − dz² is +0.52, with z along the axis of Vzz. These counts move charge from anions to cations, so they compare only between sites with like neighbours, and to about 0.03 electron. A positive imbalance makes Vzz more positive, but uneven p orbitals, which aren't counted, often outweigh it.", "The remaining notes are on the crystal's structure and ground state.", "In its magnetic order, a distortion shifts atoms by up to 0.01 Å, which is averaged out in the structure that is given.", "By the formula's charges, its Os has four 5d electrons, and in an octahedron spin–orbit coupling usually leaves such an ion with no moment (J = 0). So the real crystal may well have no moments on Os, and no order of them. In our tests K₂OsBr₆ and Ba₂YIrO₆ kept their moments even with the coupling, though both are really non-magnetic (Warzanowski et al., doi:10.1103/PhysRevB.108.125120, 2023; and Hammerath et al., arXiv:1707.06027, 2017)."]}, "run_times": {"this_property": ["r²SCAN+rVV10 single point with electric field gradients (20 atoms, 80 k-points, spin-polarised): 57 s on 16 vCPUs (Intel Xeon).", "r²SCAN+rVV10 single point (20 atoms, 80 k-points, spin-polarised): 2.8 min on 16 vCPUs (Intel Xeon).", "Together these used 61 vCPU-minutes."]}}